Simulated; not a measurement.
{"formula": "CaAu2Ga", "space_group": "Pnma", "property": "Mössbauer parameters", "of": {"nucleus": "197Au"}, "method": {"name": "r²SCAN", "program": "dft", "known_error": "Those of linear gold(I) were 11 to 38% too small, and those of square-planar gold(III) up to 1.9 mm/s off, most of all where the measured one is near zero."}, "notes": ["Spin–orbit coupling is left out, which can move the gradients at and beside Au. In our tests it moved some heavy elements' by next to nothing, and Bi's in Bi₂Se₃ by over half.", "The line was fitted to shifts from −1.47 to +2.45 mm/s, so one outside that range may be further off."], "values": {"sites": {"Au": {"isomer_shift_mm_per_s": null, "quadrupole_splitting_mm_per_s": -2.71, "Vzz_1e21_V_per_m2": -24.6, "asymmetry": 0.49, "Vzz_axis": "towards a neighbouring Ga"}}}, "structure": {"cell": {"a": 7.623, "b": 7.207, "c": 5.919}, "sites": [["Ca", "4c", 0.0245, 0.25, 0.1485], ["Au", "8d", 0.186, 0.0525, 0.5795], ["Ga", "4c", 0.3745, 0.25, 0.8586]], "relaxed_in": "r²SCAN", "starting_structure": "a calculated one from the Open Quantum Materials Database"}, "ground_state": {"method": "r²SCAN", "program": "dft", "energy_above_hull_meV_per_atom": 0, "magnetic_order": "none"}, "notes_on_the_results": {"notes": ["The parameters are for atoms at rest. Velocities are for the γ ray of 77.3 keV. The splitting has the sign of eQVzz, for the ground level's tabulated quadrupole moment Q of +547 mb (Stone, IAEA, INDC(NDS)-0833, 2021).", "At Au the isomer shift comes out as +3.68 mm/s.", "By Löwdin's projections in the DFT code, Au's d orbitals hold 9.64 electrons, and dxy + dx²−y² − (dxz + dyz)/2 − dz² is +0.07, with z along the axis of Vzz. These counts move charge from anions to cations, so they compare only between sites with like neighbours, and to about 0.03 electron. A positive imbalance makes Vzz more positive, but uneven p orbitals, which aren't counted, often outweigh it.", "The isomer shift is against a source in Pt, from the density at the nucleus by a straight line that is fitted to the measured shifts of 12 sites. It misses those by nearly a fifth of their range, so the shift isn't given as a value."]}, "run_times": {"this_property": ["r²SCAN single point with electric field gradients (16 atoms, 576 k-points): 1.7 min on 4 vCPUs (Intel Xeon).", "r²SCAN single point with electric field gradients on a coarser k-mesh as a check (16 atoms, 300 k-points): 87 s on 4 vCPUs (Intel Xeon).", "r²SCAN single point (16 atoms, 300 k-points): 23 s on 16 vCPUs (AMD EPYC).", "Together these used 19 vCPU-minutes."]}}